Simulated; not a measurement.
{"formula": "GdAlO3", "space_group": "Imma", "property": "surface energy and band edges", "of": {"face": "(0 0 1)", "termination": "half a plane of O, with O at 0.91 Å beneath it as cut"}, "method": {"name": "r²SCAN on a slab, with HSE06 for the band edges that are marked so", "program": "dft", "known_error": "Magnets with a gap are untested, and on ten faces of other crystals ionisation energies were on average 0.8 eV too low in r²SCAN and 0.4 eV off in HSE06, and up to 1.7 and 1.1 too low."}, "notes": ["The slab was started in the crystal's magnetic order, and no other was tried at the face.", "The band edges are the crystal's own, and leave out the face's states in the gap.", "The moments are sizes, for each element's outermost atoms, however deep those lie. Each is within a sphere whose radius is about 0.4 of its atom's shortest bond, so a change in that bond at the face changes the value by that alone.", "The cut leaves half of one plane on each side, and a face that ends in a whole plane can have very different values.", "The cut breaks 25.7 Gd–O (2.28 to 2.89 Å) and 10.3 Al–O (1.89 Å) bonds per nm², for the two new faces together.", "The slab's atoms weren't shaken in DFT, so any distortion that orders the orbitals at the face may have been missed. In our tests with a U on six faces whose ions have a choice of orbitals, shaking lowered two surface energies, by 12 and 23%.", "The slab is bare and stoichiometric. A learned potential (PET-OMat, with Tb for Gd) chose its cut and starting positions, from which r²SCAN relaxed it, with its middle held. A reconstruction may have been missed.", "The remaining notes are on the crystal's structure and ground state.", "The gap in r²SCAN is typically 20 to 30% too narrow, by our tests.", "r²SCAN can choose the wrong magnetic order, or give one to a crystal that really has none."], "caution": "Some of these results are doubtful; see the notes after them.", "values": {"surface_energy_J_per_m2": 1.77, "ionisation_energy_eV": 7.19, "electron_affinity_eV": 2.65, "ionisation_energy_hse06_eV": 7.92, "electron_affinity_hse06_eV": 2.07, "gap_at_face_eV": 3.9, "filled_surface_states_above_valence_top_eV": 0.4, "empty_surface_states_below_conduction_bottom_eV": 0.24, "tensile_surface_stress_averaged_over_directions_N_per_m": 3.3, "outer_atoms_move_out_from_slab_middle_A": {"O": -0.33}, "moment_within_spheres_of_topmost_atoms_μB": {"Gd": 6.83}, "their_moment_within_spheres_in_the_crystal_μB": {"Gd": 6.86}}, "structure": {"cell": {"a": 5.238, "b": 7.44, "c": 5.287}, "sites": [["Gd", "4e", 0, 0.25, 0.4908], ["Al", "4a", 0, 0, 0], ["O", "4e", 0, 0.25, 0.9221], ["O", "8g", 0.25, 0.0424, 0.25]], "relaxed_in": "r²SCAN", "starting_structure": "a guess, made by putting other elements into another crystal's structure, and relaxing or resizing it with learned potentials", "slab": {"atoms": 60, "thickness_A": 15.9, "surface_cell": {"a": 5.24, "b": 7.44, "gamma": 90.0}}}, "ground_state": {"method": "r²SCAN", "program": "dft", "energy_above_hull_meV_per_atom": 10, "magnetic_order": "antiferromagnetic"}, "notes_on_the_results": {"notes": ["Relaxed in a learned potential, the crystal itself gains a little by distorting, which may have lowered this surface energy by up to 0.12 J/m².", "The remaining notes are on the crystal's structure and ground state.", "The crystal lies 10 meV per atom above another structure of this formula, a measured one (COD 2014561) in space group Pnma."]}, "run_times": {"this_property": ["The learned potential PET-OMat, first guess at the structure, which DFT may not use (10 atoms): 10 s on 4 vCPUs (AMD EPYC).", "The learned potential PET-OMat, screening and relaxations of candidate slabs, 4 runs (at most 96 atoms): from 78 s (1 face) to 5.3 min (12 faces) on 16 vCPUs (AMD EPYC), summing to 10 min.", "r²SCAN relaxation in a fixed cell, 6 runs (spin-polarised, cell with vacuum): from 45 s (40 atoms, 12 k-points, 5 steps) to 4.0 min (100 atoms, 8 k-points, 9 steps) on 16 vCPUs (AMD EPYC), summing to 10 min.", "r²SCAN single point, 12 runs (spin-polarised): from 21 s (40 atoms, 6 k-points, cell with vacuum) to 9.4 min (100 atoms, 64 k-points, cell with vacuum) on 16 vCPUs (AMD EPYC), summing to 20 min.", "r²SCAN single point, 4 runs (spin-polarised): from 20 s (10 atoms, 120 k-points) to 31 s (20 atoms, 72 k-points) on 4 vCPUs (AMD EPYC), summing to 1.8 min.", "r²SCAN single point with band energies, 3 runs (12 k-points, spin-polarised, cell with vacuum): from 84 s (60 atoms, bands at 29 k-points) to 3.4 min (100 atoms, bands at 18 k-points) on 16 vCPUs (AMD EPYC), summing to 6.8 min.", "r²SCAN single point with band energies, 2 runs (10 atoms, bands at 1 k-point, spin-polarised): 9 s (4×4×4 k-mesh) and 10 s (48 k-points) on 4 vCPUs (AMD EPYC).", "HSE06 single point with band energies (10 atoms, 48 k-points, bands at 6 k-points, spin-polarised): 18 s on 16 vCPUs (AMD EPYC).", "HSE06 single point, 3 runs (6 k-points, spin-polarised, cell with vacuum): from 1.8 min (40 atoms) to 3.1 min (60 atoms) on 16 vCPUs (AMD EPYC), summing to 6.8 min.", "Together these used 15 vCPU-hours.", "These runs were for 4 cuts of its faces together."]}}